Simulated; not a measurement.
{"formula": "Pd2Si", "space_group": "P-62m", "property": "relaxed structure and ground state", "method": {"name": "PBE+D3", "program": "dft", "in_general": "The crystal is relaxed with density functional theory in a plane-wave PAW code, using PBE+D3, with spin. That is PBE, a GGA functional, with the D3(BJ) correction for dispersion forces. DFT starts from a learned potential's guess (PET-MAD or PET-OMat) where that lies near the starting structure, and from the starting structure too where the guess goes far. A few collinear magnetic orders are tried wherever a moment survives, and the relaxation keeps the starting symmetry unless such an order lowers it. All this is at 0 K, for perfectly ordered crystals, without zero-point energy, spin–orbit coupling or a Hubbard U."}, "values": {"volume_Å3_per_atom": 13.89, "density_g_per_cm3": 9.6, "formation_energy_eV_per_atom": -0.752, "band_gap_eV": 0.0, "magnetic_order": "none"}, "structure": {"cell": {"a": 6.473, "c": 3.444}, "sites": [["Pd", "3f", 0.3941, 0, 0], ["Pd", "3g", 0.7348, 0, 0.5], ["Si", "1a", 0, 0, 0], ["Si", "2d", "1/3", "2/3", 0.5]], "relaxed_in": "PBE+D3", "starting_structure": "a measured one from the Crystallography Open Database", "before_relaxation": {"space_group": "P-62m", "cell": {"a": 6.496, "c": 3.433}, "sites": [["Pd", "3f", 0.3938, 0, 0], ["Pd", "3g", 0.7364, 0, 0.5], ["Si", "1a", 0, 0, 0], ["Si", "2d", "1/3", "2/3", 0.5]]}}, "measured": ["Measured at an unlisted temperature: a = 6.496 Å and c = 3.433 Å (Acta Chemica Scandinavica 20, 2381, 1966; COD 9017376). The relaxed volume is 0.4% smaller. In the measured cell, the relaxed fractional coordinates put every atom within 0.01 Å of its measured place."], "notes_on_the_results": {"notes": ["Relaxed Pd₂Si: space group P-62m, 9 atoms in the primitive cell, 13.89 Å³ per atom, 9.60 g/cm³", "Neighbours: Pd1 has 5 Si (1 at 2.55 and 4 at 2.63 Å) and 6 Pd (2 at 2.80 and 4 at 2.84 Å). Pd2 has 4 Si (2 at 2.41 and 2 at 2.43 Å) and 8 Pd (2 at 2.80, 4 at 2.84 and 2 at 2.97 Å) [distorted cuboctahedron]. Si1 has 9 Pd (6 at 2.43 and 3 at 2.55 Å) [tricapped trigonal prism]. Si2 has 9 Pd (3 at 2.41 and 6 at 2.63 Å). The shortest Si–Si distance is 3.44 Å.", "Formation energy: −0.752 eV per atom, from fcc Pd (space group Fm-3m) and Si (space group Fd-3m).", "Magnetism: no moments. No lower state came from starting with parallel spins.", "Band gap (PBE+D3): none, so it is a metal. Its electrons could fill whole bands, but these overlap the next by at least 1.72 eV. The density of states at the Fermi level, averaged over about 0.1 eV, is 0.20 per eV per atom."]}, "run_times": {"this_calculation": ["PBE+D3 single point, 5 runs (9 atoms): from 8 s (360 k-points, light settings) to 22 s (360 k-points, spin-polarised, light settings) on 4 vCPUs, summing to 69 s.", "PBE+D3 relaxation, 2 runs (9 atoms): 97 s (896 k-points, 6 steps) and 1.7 min (396 k-points, 8 steps) on 4 vCPUs (Intel Xeon).", "PBE+D3 single point with band energies (9 atoms, 432 k-points, bands at 158 k-points): 33 s on 4 vCPUs (Intel Xeon).", "s-dftd3, D3 dispersion energies at several volumes (9 atoms): 1 s on 4 vCPUs (AMD EPYC).", "Together these used 20 vCPU-minutes."]}}